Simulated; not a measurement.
{"formula": "Ca5MgAg4", "space_group": "P4/mmm", "property": "plasma frequency and Fermi velocity", "method": {"name": "r²SCAN", "program": "The DFT code and BoltzTraP2 26.3.1", "known_error": "In our tests on 28 metals, its plasma frequencies missed the measured ones by 13% in the median and were mostly too high, most of all in the magnets Fe and FeSn, at 1.7 and 2.6 times the measured."}, "notes": ["BoltzTraP2 interpolated the bands from 1368 irreducible k-points. The sums over the Fermi surface are at 300 K, without spin–orbit coupling. The plasma frequency is Drude's, unscreened. All electrons are taken to have one mean free path λ, which isn't calculated. Correlations that make electrons heavier are left out."], "structure": {"cell": {"a": 3.688, "c": 19.289}, "sites": [["Ca", "1a", 0, 0, 0], ["Ca", "2g", 0, 0, 0.1911], ["Ca", "2g", 0, 0, 0.3812], ["Mg", "1d", 0.5, 0.5, 0.5], ["Ag", "2h", 0.5, 0.5, 0.0957], ["Ag", "2h", 0.5, 0.5, 0.2877]], "relaxed_in": "r²SCAN", "starting_structure": "a calculated one from the Alexandria database"}, "values": {"plasma_frequency_eV": 5.36, "rms_fermi_velocity_1e5_m_per_s": 5.91, "resistivity_times_mean_free_path_1e-16_ohm_m2": 11.9, "lowest_plasma_frequency_eV": 4.86, "highest_plasma_frequency_eV": 5.6, "resistivity_times_mean_free_path_along_best_axis_1e-16_ohm_m2": 11.1, "resistivity_times_mean_free_path_along_worst_axis_1e-16_ohm_m2": 14.2}, "ground_state": {"method": "r²SCAN", "program": "dft", "energy_above_hull_meV_per_atom": 41, "magnetic_order": "none"}, "notes_on_the_results": {"notes": ["The plasma frequency is 5.60 eV in the ab plane and 4.86 along c, with a root mean square of 5.36. On their own k-mesh, these sums have 0.83 states per eV and atom at the Fermi level.", "The resistivity times λ is 11.1 × 10⁻¹⁶ Ω m² in the ab plane and 14.2 along c, with a harmonic mean of 11.9."]}, "run_times": {"this_property": ["r²SCAN single point with band energies (10 atoms, 162 k-points, bands at 45 k-points): 25 s on 4 vCPUs (AMD EPYC).", "r²SCAN single point with band energies, 9 runs (10 atoms, 162 k-points): from 13 s (bands at 100 k-points) to 41 s (bands at 320 k-points) on 16 vCPUs, summing to 4.0 min.", "BoltzTraP2, band interpolation and Boltzmann transport, 5 runs (10 atoms, 11 bands): from 12 s (45 irreducible k-points) to 22 s (1,368 irreducible k-points) on 4 vCPUs (AMD EPYC), summing to 84 s.", "Together these used 71 vCPU-minutes."]}}